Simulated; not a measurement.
{"formula": "Ga(SH)S", "space_group": "Pna2_1", "property": "spin–orbit splittings at the band edges", "method": {"name": "r²SCAN with spin–orbit coupling", "program": "dft", "known_error": "In our tests on 11 semiconductors with no atom heavier than tellurium, r²SCAN's split-off energies were typically 5% under the measured ones (in Carrier and Wei, arXiv:cond-mat/0403409), while its gaps are usually too narrow, and its spin splittings have had only one test against measurement (Sakano et al., arXiv:1205.3005)."}, "notes": ["The bands, and so the gap, were made self-consistent with spin–orbit coupling, with no atom moved.", "The remaining notes are on the crystal's structure and ground state.", "The gap in r²SCAN is typically 20 to 30% too narrow, by our tests."], "structure": {"cell": {"a": 6.506, "b": 8.02, "c": 5.993}, "sites": [["Ga", "4a", 0.0589, 0.1124, 0], ["H", "4a", 0.1279, 0.6818, 0.165], ["S", "4a", 0.072, 0.1236, 0.3709], ["S", "4a", 0.0941, 0.6371, 0.3802]], "relaxed_in": "r²SCAN", "starting_structure": "a calculated one from the Alexandria database"}, "values": {"r²SCAN_gap_without_the_coupling_eV": 3.08, "r²SCAN_gap_with_the_coupling_eV": 3.08, "valence_top_at": "Γ", "conduction_bottom_at": "Γ", "valence_spin_splitting_meV": 0, "valence_spin_splitting_coefficient_α_eV_Å": "under 0.05", "conduction_spin_splitting_meV": 0, "conduction_spin_splitting_coefficient_α_eV_Å": "under 0.05"}, "ground_state": {"method": "r²SCAN", "program": "dft", "energy_above_hull_meV_per_atom": 8, "magnetic_order": "none"}, "notes_on_the_results": {"notes": ["Without the coupling, neither edge is a threefold level that lies clear of the other bands, so no split-off energy is given.", "Spins at the valence edge: the band's two branches lie within 1 meV of each other. Near Γ they have no splitting that is linear in k, or one with a coefficient under 0.05 eV Å.", "Spins at the conduction edge: the band's two branches lie within 1 meV of each other. Near Γ they have no splitting that is linear in k, or one with a coefficient under 0.05 eV Å. The fit gives about 0.020, which is too small to be resolved here."]}, "run_times": {"this_property": ["r²SCAN+SOC single point with band energies (16 atoms, 36 k-points, with a search for the band edges over many further k-points): 72 s on 16 vCPUs (Intel Xeon)."]}}